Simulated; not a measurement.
{"formula": "B2CS", "space_group": "I-42d", "property": "point defect", "of": {"defect": "C vacancy"}, "method": {"name": "DD-RSH-CAM supercell at one k-point, with the atoms held where r²SCAN left them after a search in PBEsol, and corrected for its size", "program": "VASP 6.6.1, with our DFT code for the band gap and the permittivities, and pydefect 0.10.1 for the correction", "known_error": "Seven anion vacancies' levels were 0.2 eV from measured ones on average."}, "notes": ["Charges from +4 to −2 were calculated, in a supercell of 96 atoms whose images lie 9.7 Å apart. There, at one mean-value k-point, away from Γ, VASP relaxed 18 defect structures with PBEsol, and then, with r²SCAN, the best at each charge that the defect held. A relaxation stops, often at its first step in the second functional, once it is predicted to gain under 4 meV more in the first or 8 meV in the second, and that gain is counted. One that runs out of steps may have up to 50 meV left. The size correction (after Kumagai and Oba) uses a static permittivity of 8.2 to 9.3 by axis.", "The remaining notes are on the crystal's structure and ground state.", "The gap in r²SCAN is typically 20 to 30% too narrow, by our tests."], "caution": "Some of these results are doubtful; see the notes after them.", "values": {"host_band_gap_eV": 2.31, "stable_charges": [2, 0, -1, -2], "further_charges_may_be_stable": true, "transition_levels": [{"charges": "+2/0", "above_valence_band_eV": 1.11, "below_conduction_band_eV": 1.2}, {"charges": "0/-1", "above_valence_band_eV": 1.92, "below_conduction_band_eV": 0.39}, {"charges": "-1/-2", "above_valence_band_eV": 2.21, "below_conduction_band_eV": 0.1}]}, "structure": {"cell": {"a": 4.149, "c": 8.201}, "sites": [["B", "8d", 0.1853, 0.25, 0.125], ["C", "4a", 0, 0, 0], ["S", "4b", 0, 0, 0.5]], "relaxed_in": "r²SCAN", "starting_structure": "a calculated one from the Alexandria database"}, "ground_state": {"method": "r²SCAN", "program": "our DFT code", "energy_above_hull_meV_per_atom": 75, "magnetic_order": "none"}, "notes_on_the_results": {"notes": ["VASP then ran DD-RSH-CAM on five of the defect's structures and on the perfect cell, with the atoms held. Those are the states that were stable in r²SCAN or might become so, and the hybrid hasn't tested any other charge. The valence-band top is the perfect cell's highest level, moved by r²SCAN's step from its k-point to the true top, and the gap of 2.3 eV is DD-RSH-CAM's by our DFT code. DD-RSH-CAM's share of exact exchange falls from 100% at short range to 14% at long range, which is the inverse of the crystal's electronic permittivity, and is half way between at 0.3 Å.", "As the Fermi level rises through the gap, the defect's charge goes from +2 to 0, then −1, then −2. (+2/0) lies 1.11 eV above the valence-band top and 1.20 eV below the conduction-band bottom. It takes more than one electron at once (negative U), and there the charge +1 lies 0.17 eV higher. (0/−1) lies 1.92 eV above the valence-band top and 0.39 eV below the conduction-band bottom. (−1/−2) lies 2.21 eV above the valence-band top and 0.10 eV below the conduction-band bottom.", "Counting from the valence-band top, the study from r²SCAN's energies, in HSE06's gap of 2.2 eV, has (+2/0) at 1.03 eV; (0/−1) at 1.85 eV; (−1/−2) at 2.22 eV. That puts (+2/0) 1.19 eV, (0/−1) 0.37 eV and (−1/−2) 0.00 eV below HSE06's conduction-band bottom.", "At a charge of +2, its 4 nearest B (at first 1.65 Å away) move about 0.25 Å outwards. At a charge of 0, its 4 nearest B (at first 1.65 Å away) move by under 0.05 Å on average. At a charge of −1, with one unpaired electron and 55% of the atoms' spin on four B, its 4 nearest B (at first 1.65 Å away) move about 0.05 Å inwards. At a charge of −2, its 4 nearest B (at first 1.65 Å away) move about 0.05 Å inwards.", "That near the conduction-band bottom, and at so high a charge, (−1/−2) may not lie in the gap at all, given the error of the correction for the cell's size.", "The study in r²SCAN has these doubts, which the hybrid hasn't tested. With the Fermi level at the valence-band top, S on C's site and a distant vacancy of S together cost 0.9 eV less, so there this vacancy may turn into such a pair."]}, "run_times": {"this_property": ["Our DFT code, r²SCAN DFPT permittivity and Born charges with their ground state (8 atoms, 200 k-points, 11×11×11 k-mesh for the density and further k-points of its own for the field's response): 34 s on 4 vCPUs (AMD EPYC).", "Our DFT code, RPA@r²SCAN dielectric matrix at one q-point with its ground state (8 atoms, 9 k-points, 634 empty bands, 150 eV screening cutoff): 8 s on 4 vCPUs (Intel Xeon).", "Our DFT code, DD-RSH-CAM single point (8 atoms, 147 k-points): 59 s on 16 vCPUs (AMD EPYC).", "Our DFT code, DD-RSH-CAM's screened stand-in single point with band energies (8 atoms, 147 k-points, bands at 1 k-point): 3.0 min on 16 vCPUs (Intel Xeon).", "Our DFT code, r²SCAN single point (8 atoms, 128 k-points): 4 s on 4 vCPUs (Intel Xeon).", "Our DFT code, HSE06 single point with band energies (8 atoms, 147 k-points, bands at 1 k-point): 2.6 min on 16 vCPUs (Intel Xeon).", "Our DFT code, r²SCAN single point with band energies (8 atoms, 245 k-points, bands at 4 k-points): 5 s on 4 vCPUs (Intel Xeon).", "Our DFT code, r²SCAN DFPT Γ-point phonons, permittivity and Born charges with their ground state (8 atoms, 200 k-points, 11×11×11 k-mesh for the density and further k-points of its own for the field's response): 18 s on 16 vCPUs (AMD EPYC).", "pydefect, finite-size charge corrections, 25 runs: 2 to 5 s each on 4 vCPUs (AMD EPYC), summing to 66 s.", "Its runs, timed or not, include those on the perfect crystal, and the semilocal search for the defect's structures."]}}